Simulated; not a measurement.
{"formula": "MgNiAl4", "space_group": "Cmcm", "property": "plasma frequency and Fermi velocity", "method": {"name": "r²SCAN", "program": "The DFT code and BoltzTraP2 26.3.1", "known_error": "In our tests on 28 metals, its plasma frequencies missed the measured ones by 13% in the median and were mostly too high, most of all in the magnets Fe and FeSn, at 1.7 and 2.6 times the measured."}, "notes": ["BoltzTraP2 interpolated the bands from 478 irreducible k-points. The sums over the Fermi surface are at 300 K, without spin–orbit coupling. The plasma frequency is Drude's, unscreened. All electrons are taken to have one mean free path λ, which isn't calculated. Correlations that make electrons heavier are left out."], "values": {"plasma_frequency_eV": 5.93, "rms_fermi_velocity_1e5_m_per_s": 8.59, "resistivity_times_mean_free_path_1e-16_ohm_m2": 12.9, "lowest_plasma_frequency_eV": 4.3, "highest_plasma_frequency_eV": 7.09, "resistivity_times_mean_free_path_along_best_axis_1e-16_ohm_m2": 9.34, "resistivity_times_mean_free_path_along_worst_axis_1e-16_ohm_m2": 21.1}, "structure": {"cell": {"a": 3.831, "b": 14.405, "c": 7.058}, "sites": [["Mg", "4c", 0, 0.3739, 0.25], ["Ni", "4c", 0, 0.7383, 0.25], ["Al", "4a", 0, 0, 0], ["Al", "4c", 0, 0.5745, 0.25], ["Al", "8f", 0, 0.1877, 0.0579]], "relaxed_in": "r²SCAN", "starting_structure": "a calculated one from the Alexandria database"}, "ground_state": {"method": "r²SCAN", "program": "dft", "energy_above_hull_meV_per_atom": 29, "magnetic_order": "none"}, "notes_on_the_results": {"notes": ["The plasma frequency is 7.09 eV along a, 6.07 along c and 4.30 along b, with a root mean square of 5.93. On their own k-mesh, these sums have 0.30 states per eV and atom at the Fermi level.", "The resistivity times λ is 9.34 × 10⁻¹⁶ Ω m² along a, 12.8 along c and 21.1 along b, with a harmonic mean of 12.9.", "The remaining notes are on the crystal's structure and ground state.", "The crystal lies 29 meV per atom above another structure of this formula, one from Alexandria in space group Pmma."]}, "run_times": {"this_property": ["r²SCAN single point with band energies, 5 runs (12 atoms, 240 k-points): from 8 s (bands at 81 k-points) to 40 s (bands at 320 k-points) on 16 vCPUs, summing to 75 s.", "BoltzTraP2, band interpolation and Boltzmann transport, 3 runs (12 atoms, 7 bands): from 12 s (81 irreducible k-points) to 15 s (478 irreducible k-points) on 4 vCPUs (AMD EPYC), summing to 39 s.", "Together these used 23 vCPU-minutes."]}}